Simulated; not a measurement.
{"formula": "Sr2PuHfN4", "space_group": "P2/m", "property": "magnetic ground state among collinear orders", "method": {"name": "r²SCAN", "program": "dft", "known_error": "On compounds of Ce, Yb and the actinides in our tests, it told rightly whether a magnet has a net moment or is an antiferromagnet in 29 of 41, and gave moments to 30 of 43 that have no magnetic order."}, "notes": ["The moments are spins alone, and a site's is that within a sphere whose radius is about 0.4 of its atom's shortest bond.", "A label such as N1 counts that element's sites, in the structure's order.", "The values with spin–orbit coupling rest on a further run, with no atom moved and the spins started along c. All the others leave it out. A small change in an actinide's spin doesn't show that the coupling matters little.", "A partly filled 5f shell has several states in r²SCAN, and a calculation can end in one that is up to 0.1 eV per atom above the lowest, with another gap and another ranking of the magnetic orders. In our tests, r²SCAN's volumes for metals with moments on plutonium ran from 6% too small to 10% too large.", "The moments on plutonium are the spins alone, without the orbital moment, which opposes the spin and is usually as large or larger. The real moments on plutonium, and their order, may be quite different, and in many such metals they vanish.", "r²SCAN can give a metal moments that are too large, or that the real one lacks, and can choose the wrong order."], "caution": "Some of these results are doubtful; see the notes after them.", "structure": {"cell": {"a": 5.993, "b": 3.463, "c": 6.239, "beta": 108.48}, "sites": [["Sr", "1a", 0, 0, 0], ["Sr", "1e", 0.5, 0.5, 0], ["Pu", "1f", 0, 0.5, 0.5], ["Hf", "1g", 0.5, 0, 0.5], ["N", "2m", 0.2459, 0, 0.6997], ["N", "2n", 0.2753, 0.5, 0.3]], "relaxed_in": "r²SCAN", "starting_structure": "a calculated one from the Alexandria database"}, "values": {"magnetic_order": "ferromagnetic", "kind_of_order_is_decided_in_this_method": false, "net_moment_μB_per_formula_unit": 4.0, "magnetisation_T": 0.38, "site_moments_μB": {"Pu": 3.68, "N1": -0.12, "N2": -0.06}, "with_spin_orbit": {"sizes_of_spin_moments_μB": {"Pu": 3.46}, "net_spin_moment_μB_per_formula_unit": 3.84}, "without_it_on_the_same_k_points": {"sizes_of_spin_moments_μB": {"Pu": 3.68}, "net_spin_moment_μB_per_formula_unit": 4.0}, "list_of_orders": [{"order": "parallel spins", "energy_meV_per_magnetic_atom": 0}, {"order": "spins opposed in none of the Pu–Pu pairs at 3.46 Å, none at 5.99 Å and all at 6.24 Å", "energy_meV_per_magnetic_atom": 3.0}, {"order": "spins opposed in none of the Pu–Pu pairs at 3.46 Å, all at 5.99 Å and none at 6.24 Å", "energy_meV_per_magnetic_atom": 3.2}, {"order": "spins opposed in none of the Pu–Pu pairs at 3.46 Å, all at 5.99 Å and all at 6.24 Å", "energy_meV_per_magnetic_atom": 5.7}, {"order": "spins opposed in all of the Pu–Pu pairs at 3.46 Å, all at 5.99 Å and all at 6.24 Å", "energy_meV_per_magnetic_atom": 31}]}, "ground_state": {"method": "r²SCAN", "program": "dft", "energy_above_hull_meV_per_atom": 35}, "notes_on_the_results": {"notes": ["By their coarse meshes of k-points, the list's energies can be several meV off.", "The magnetic order is undecided, since the lowest states are too close to rank with confidence. One of them has opposed spins and no net moment, and the values are for another.", "This is the lowest state found from ten collinear starts. The list's distances and energies, per Pu, are from rougher runs with fewer k-points, on the structure relaxed from parallel spins. With the full k-points, and relaxed only where that promised a gain, the best other state lies 3.0 meV per Pu higher. The gap depends on the order: in r²SCAN and on the same k-points, another state, with opposed spins and no net moment, has a gap of 0.21 eV. The list leaves out further states, from +31 up.", "It is a half-metal, with its gap in the minority spin. DFT can miss strong correlation in the 5f bands of plutonium, so the real states at the Fermi level may be quite different.", "The ground state's bands, in r²SCAN, touch or overlap only slightly, and that functional can close a real gap."]}}